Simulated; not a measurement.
{"fragment": "SiF4", "formula": "SiF4", "covered_by": "Si*, 16 in the cell, or 14.3 a nm²", "face": "Mo(110)", "about": "Part of a network of reactions for the thermal atomic layer deposition of Mo on itself. The slab was cut from the crystal at rev-vdW-DF2's lattice (a = 3.149 Å), and is 6.7 Å thick, with its lowest 50% of atoms held. In rev-vdW-DF2's tests of this slab with Cl, CO and an adatom, a finer k-mesh than the energies' moved an energy of adsorption by up to 0.03 eV (1.5%), a wider cell (where the site was the same) by 0.02 eV (0.8%), and more held layers by 0.02 eV (0.9%), where the percentages are of those energies' mean size. ", "method": "Plane-wave PAW DFT in our DFT code. rev-vdW-DF2 made the structures and vibrations, from starts that learned potentials proposed, and r²SCAN+rVV10, optB88-vdW and RPBE are single points on those structures. optB88-vdW is close kin to rev-vdW-DF2, so their agreement shows little. RPBE has no dispersion, so it binds large fragments too weakly, to the slab and to each other. A star marks what is adsorbed. Energies are electronic, with no zero-point energy unless they say so. PET-MAD ran with D3 dispersion. The slab is Mo64, with its lowest 32 atoms held, in a cell of 1.12 nm² by 27.5 Å, with a dipole correction. Its k-mesh is 2×2 shifted for structures and 3×3 for energies, which are extrapolated from a Gaussian smearing of 0.2 eV. Each energy had a search for lower electronic states. rev-vdW-DF2's also tested for a magnet, and the other methods have spin only where it found one. In a bond or a structure the slab's atoms are marked (s) and the layer's (l), and z is from the slab's highest atom under the layer alone. Atoms count as bonded within 1.22 times the sum of their covalent radii plus 0.1 Å, and hollows of different stacking aren't told apart. Wavenumbers are with the slab held still, so by the reduced mass the stretch of a bond to one of its atoms is too low, by up to about half where that atom is much the lighter. The layer is held still too, so the stretch of a heavy atom's bond to one of its light atoms can be several times too low. The layer serves as the surface. Its atoms stay near their places in the lowest arrangement found in which all touch the slab, and none of the slab's moves by over about 1.8 Å. Each energy is taken against that layer alone. Whatever the equation names is added to the whole layer. Whether such a layer would form, or last at a process's temperature, isn't tested here.", "the_layer_alone_in_rev-vdW-DF2": {"copies_by_their_bonds": {"Si to 3 Mo": 9, "Si to 4 Mo": 5, "Si to 2 Mo": 2}, "contacts_of_bonding_length_between_copies": {"Si–Si": 26}}, "known_errors": ["Against 9 binding energies of H, O and small molecules on Ru, Rh and Ir, derived from measurements, the mean absolute error was 0.33 eV (29% of the mean size) in rev-vdW-DF2, 0.49 (43%) in r²SCAN+rVV10, 0.33 (29%) in optB88-vdW and 0.29 (25%) in RPBE. In rev-vdW-DF2, all of them were too strong. RPBE's error is mostly that of NH₃ and two alkanes, which it binds too weakly or not at all. In rev-vdW-DF2, 7 differences between them of over 0.2 eV (0.61 on average) were 25% off, and 100% had the right sign. So rev-vdW-DF2 missed our pass mark (0.2 eV and 25%, with differences under 50% off and 85% right in sign). Trends between faces are barely tested. No measured case had a halogen, a precursor or a large ligand, or was on Mo or a compound.", "That check is of clean faces. Among spectators only two values were checked, water's binding among O on Ru and CO's barrier to burning among O on Rh (with 0.44 of a layer, against the measured 0.5), and the mean absolute error was 0.18 eV (20% of the mean size) in rev-vdW-DF2, 0.33 (37%) in r²SCAN+rVV10, 0.18 (21%) in optB88-vdW and 0.27 (30%) in RPBE. These are too few for a pass.", "A lower arrangement may exist. A fragment that is no step's reactant has seldom had such a start.", "Of 161 random states and tops on covered faces, a search twice as long from another seed found one lower by over 0.1 eV for 29 (18%), by 1.12 eV at most, and only a higher one for 25. It found one for 1 of the 2 that had none.", "In 14 random cases with no spin in the narrower cells, VASP's r²SCAN+rVV10 gave the saddles' heights over their two ends within 0.008 eV of this program's on average (1.0% of their mean size), and 0.04 eV at worst."], "search": "The learned potential PET-MAD relaxed 112 starts, and then 96 changes to the lowest. The starts brought the free molecule down onto the layer, so a lower form may lie behind a barrier. Another learned potential relaxed the lowest again, with more starts. DFT relaxed 5 of the proposed structures.", "reaction": "SiF4(g) → SiF4*", "its_energy_eV": {"covered": {"rev-vdW-DF2": -0.22, "r²SCAN+rVV10": -0.26, "optB88-vdW": -0.29, "RPBE": 0.09, "range": "0.38 eV, 177% of their mean size (0.07 eV without RPBE)", "signs": "differ, but only by RPBE's"}, "clean": {"rev-vdW-DF2": -0.22, "r²SCAN+rVV10": -0.32, "optB88-vdW": -0.29, "RPBE": 0.13}}, "rise_from_the_clean_face_eV": {"rev-vdW-DF2": 0.0, "r²SCAN+rVV10": 0.06, "optB88-vdW": 0.0, "RPBE": -0.04, "range": "0.10 eV, of values near zero (0.06 eV without RPBE)", "signs": "differ, but only by RPBE's"}, "in_rev-vdW-DF2": {"bonded": "no bond to the slab", "bonded_on_the_clean_face": "no bond to the slab", "bonds_to_the_slab_Å": "none, and the nearest contact is 3.67 Å", "own_bonds_Å": {"F1–Si2": 1.57, "Si2–F3": 1.58, "Si2–F4": 1.57, "Si2–F5": 1.57}, "bader_charge_e": -0.05, "bader_charges_e": {"F1": -0.84, "Si2": 3.31, "F3": -0.85, "F4": -0.83, "F5": -0.85}, "work_function_eV": {"the_layer_alone": 4.97, "with_it": 4.99}, "wavenumbers_cm-1": "10 13 17 38 42 44 249 250 355 365 365 751 973 978 979", "structure_Å": "F1 0.00 0.00 5.46; Si2 -0.31 1.49 5.86; F3 -1.69 1.94 5.23; F4 -0.41 1.60 7.42; F5 0.84 2.44 5.35"}, "run_times": ["a search for a fragment's layers with the learned potential PET-MAD (89 atoms): 1,412 s on 16 vCPUs (AMD EPYC).", "anneals by molecular dynamics, and relaxations with a learned potential, and not DFT (80 atoms): 109 s on one shared H100.", "relaxations with a learned potential, and not DFT, 2 runs (80 to 85 atoms): 2 to 7 s each on one shared H100.", "rev-vdW-DF2 relaxation of a slab in our DFT code, 9 runs (80 to 85 atoms): 53 to 425 s each on 16 vCPUs (AMD EPYC).", "rev-vdW-DF2 single point on a slab in our DFT code, with a search for lower electronic states, 4 runs (80 to 85 atoms): 24 to 400 s each on 16 vCPUs (AMD EPYC).", "a search for a fragment's poses with the learned potential PET-MAD (85 atoms): 689 s on 16 vCPUs (AMD EPYC).", "r²SCAN+rVV10 single point on a slab in our DFT code, with a search for lower electronic states, 2 runs (80 to 85 atoms): 129 to 214 s each on 16 vCPUs (AMD EPYC).", "optB88-vdW single point on a slab in our DFT code, with a search for lower electronic states, 2 runs (80 to 85 atoms): 57 to 84 s each on 16 vCPUs (AMD EPYC).", "RPBE single point on a slab in our DFT code, with a search for lower electronic states, 2 runs (80 to 85 atoms): 35 to 79 s each on 16 vCPUs (AMD EPYC).", "rev-vdW-DF2 force constants of an adsorbate by finite differences in our DFT code (85 atoms): 617 s on 16 vCPUs (AMD EPYC)."]}